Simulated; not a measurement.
{"formula": "Mn3Co2RhAs3", "space_group": "Amm2", "property": "Bader charges", "method": {"name": "r²SCAN, with Bader's analysis of the density", "program": "our DFT code", "known_error": "In our tests on over 100 crystals, our DFT code's and VASP's mean charges of an element differed by 0.01 e in the median, and by about 0.3 e at most, in perchlorates, where our DFT code's match a calculation with all the electrons."}, "notes": ["Sites are numbered by element in the order of the structure's list, and are given only where an element's atoms differ by 0.05 e or more.", "A Bader charge is not an oxidation state: in a salt it's usually smaller, and in an alloy it also counts how the atoms share the space.", "Our own script averages the atoms' charges, and gives any maximum of the density on a bond between two like atoms of a non-metal or metalloid to those atoms.", "Electrons between the atoms, as in an electride, count as an atom's unless the density has a maximum there.", "The remaining notes are on the crystal's structure and ground state.", "r²SCAN puts the magnetic metals Cr, Fe and Co too low in energy beside many of their compounds, so one that has been made can seem unstable, most of all where that element is among its competing phases.", "r²SCAN can give a metal moments that are too large, or that the real one lacks, and can choose the wrong order.", "r²SCAN's large moments on Mn made several metals' volumes over 5% too large in our tests."], "values": {"mean_charges_e": {"Mn": 0.91, "Co": 0.01, "Rh": -0.52, "As": -0.74}, "charges_of_unlike_sites_e": {"As1": -0.64, "As2": -0.8}, "mean_basin_volumes_Å3": {"Mn": 11.0, "Co": 11.8, "Rh": 16.6, "As": 17.1}}, "structure": {"cell": {"a": 3.645, "b": 10.77, "c": 6.345}, "sites": [["Mn", "2a", 0, 0, 0], ["Mn", "4d", 0, 0.2023, 0.3784], ["Co", "4e", 0.5, 0.1296, 0.7181], ["Rh", "2b", 0.5, 0, 0.3315], ["As", "2a", 0, 0, 0.6096], ["As", "4e", 0.5, 0.1713, 0.0775]], "relaxed_in": "r²SCAN", "starting_structure": "a calculated one from the Materials Project"}, "ground_state": {"method": "r²SCAN", "program": "our DFT code", "energy_above_hull_meV_per_atom": 32, "magnetic_order": "ferrimagnetic"}, "run_times": {"this_property": ["Our DFT code, r²SCAN single point with Bader charges (9 atoms, 720 k-points, spin-polarised): 70 s on 16 vCPUs (AMD EPYC)."]}}